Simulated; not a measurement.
{"formula": "MgCoGe2O6", "space_group": "P2_1/c", "property": "refractive index and optical absorption", "method": {"name": "r²SCAN+U by independent particles, moved to HSE06's gap, without excitons, local fields, phonons or spin–orbit coupling", "program": "dft", "known_error": "We have no test on magnets, and in our tests on 54 other crystals with direct gaps over 1.2 eV, it missed the refractive index measured below the gap by 3% on average."}, "notes": ["In a magnet one shift for all transitions is crude, and those within an ion's own shell, which colour many such crystals, are missing.", "The onsets share the error of HSE06's gap. In our tests on 44 magnetic insulators of 3d metals, HSE06 missed the measured gap, mostly an edge of absorption, by 0.7 eV on average, and was usually too wide.", "The remaining notes are on the crystal's structure and ground state.", "In our tests on oxides, the gap in r²SCAN with a U missed measured ones by 0.5 eV on average, and was about as often too wide as too narrow.", "r²SCAN+U can choose the wrong magnetic order, or give one to a crystal that really has none."], "structure": {"cell": {"a": 9.747, "b": 8.964, "c": 5.368, "beta": 103.83}, "sites": [["Mg", "4e", 0.2427, 0.009, 0.4453], ["Co", "4e", 0.2458, 0.656, 0.4525], ["Ge", "4e", 0.0576, 0.1612, 0.8339], ["Ge", "4e", 0.4576, 0.1566, 0.2536], ["O", "4e", 0.1126, 0.1775, 0.1789], ["O", "4e", 0.1267, 0.6611, 0.7391], ["O", "4e", 0.1395, 0.0135, 0.7278], ["O", "4e", 0.3591, 0.6595, 0.1699], ["O", "4e", 0.3737, 0.5125, 0.6996], ["O", "4e", 0.3852, 0.2078, 0.519]], "relaxed_in": "r²SCAN+U (U = 2.3 eV on Co)", "starting_structure": "a calculated one from the Materials Project"}, "values": {"refractive_index_at_long_wavelengths": 1.82, "electronic_permittivity": 3.3, "refractive_index_at_589_nm": 1.85, "refractive_index_at_589_nm_by_polarisation": {"nearly perpendicular to the ab plane": 1.83, "along b": 1.85, "at 4° from a": 1.86}, "birefringence_at_long_wavelengths": 0.025, "birefringence_at_589_nm": 0.026, "abbe_number": 37, "onset_of_direct_absorption_at_1_per_μm_eV": 4.21, "onset_above_band_gap_eV": 0.89, "onset_of_direct_absorption_at_10_per_μm_eV": 5.29, "direct_absorption_at_589_nm_per_μm": 0, "efficiency_of_an_ideal_solar_cell_0.5_μm_thick_by_direct_absorption_percent": 0.2}, "ground_state": {"method": "r²SCAN+U", "program": "dft", "energy_above_hull_meV_per_atom": 17, "magnetic_order": "antiferromagnetic"}, "notes_on_the_results": {"notes": ["Every transition is moved up by 0.79 eV, which makes the least direct gap 3.35 eV, as in HSE06. The band gap in HSE06 is 3.31 eV, and without phonons nothing is absorbed between the two.", "The transition across r²SCAN+U's least direct gap, at Γ, is forbidden or nearly so: its Kane energy 2|p|²/m is under 0.01 eV. The first transition at that point whose mean Kane energy is 1 eV or more lies 1.32 eV higher.", "Direct absorption that is under 1 per μm, but can still matter in a thick piece, begins at the least direct gap of 3.35 eV.", "Some polarisation reaches 1 per μm at 4.12 eV, and at 4.35 eV all of them do, a spread of 0.23 eV. The first polarisation lies at 30° from c and the last at 17° from a, 90° apart.", "The remaining notes are on the crystal's structure and ground state.", "Another structure of this formula, one from the Materials Project in space group C2/c, lies 9 meV per atom below the crystal."]}, "run_times": {"this_property": ["HSE06 single point with band energies (40 atoms, 20 k-points, bands at 6 k-points, spin-polarised): 6.2 min on 32 vCPUs (Intel Xeon).", "r²SCAN+U single point with independent-particle optics (40 atoms, 84 k-points, 307 bands, k·p interpolation between the k-points, spin-polarised): 2.4 min on 16 vCPUs (AMD EPYC).", "r²SCAN+U single point with independent-particle optics (40 atoms, 84 k-points, 1 k-point for the optics, 79 empty bands, spin-polarised): 3.1 min on 16 vCPUs (AMD EPYC).", "Together these used 4.8 vCPU-hours."]}}